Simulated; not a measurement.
{"formula": "V2GeC", "space_group": "P6_3/mmc", "property": "the elastic constants, and the bulk, shear and Young's moduli", "method": {"name": "small strains, starting from the crystal as relaxed in r²SCAN", "program": "VASP 6.6.1", "run_in": "r²SCAN", "as_run": ["VASP strained the relaxed crystal, in r²SCAN."], "in_general": "The cell is strained slightly along each independent direction, its atoms are relaxed, and the elastic constants are read from the stresses, in the ground state's own method and magnetic order. The moduli are Hill's means for a dense polycrystal at 0 K. They say how a perfect crystal gives at first, and nothing of when it yields or breaks. Our DFT code, VASP or ABINIT gives the forces and stresses, and our own scripts fit the constants to them. Outside our DFT code they also relax the atoms, and they correct VASP's stress for its cutoff."}, "notes": ["VASP strained the relaxed crystal, in r²SCAN."], "values": {"bulk_modulus_in_GPa": 190, "shear_modulus_in_GPa": 107, "Young's_modulus_in_GPa": 271}, "structure": {"cell": {"a": 3.003, "c": 12.023}, "sites": [["V", "4f", "1/3", "2/3", 0.5888], ["Ge", "2c", "1/3", "2/3", 0.25], ["C", "2a", 0, 0, 0]], "relaxed_in": "r²SCAN", "starting_structure": "a calculated one from the Materials Project"}, "notes_on_the_results": {"notes": ["Elastic constants in GPa (atoms relaxed under strains of about 2%, x along a and y in the plane of a and b): C₁₁ = 294, C₁₂ = 126, C₁₃ = 144, C₃₃ = 299, C₄₄ = 163.", "A polycrystal, by Hill's mean: bulk modulus 190 GPa, shear modulus 107 GPa, Young's modulus 271 GPa, Poisson's ratio 0.26."]}, "run_times": {"this_calculation": ["The learned potential PET-OMat, finite-difference Hessian to precondition DFT's relaxation, 4 runs (8 atoms): 8 to 10 s each on 4 vCPUs (Intel Xeon), summing to 35 s.", "VASP, r²SCAN relaxation in a fixed cell for the elastic constants, 2 runs (8 atoms, 2,904 k-points, 3 steps): 15 to 16 min each on 16 vCPUs (AMD EPYC).", "VASP, r²SCAN relaxation in a fixed cell for the elastic constants, 2 runs (8 atoms, 2,904 k-points, 4 steps): 55 to 56 min each on 32 vCPUs (AMD EPYC).", "Together these used 67 vCPU-hours."]}}